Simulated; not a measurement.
{"formula": "HfZnPN", "space_group": "R-3m", "property": "Seebeck coefficient against doping and temperature", "of": {"carriers": "electrons"}, "method": {"name": "Boltzmann equation at a constant relaxation time, on HSE06's bands with spin–orbit coupling, as our own script fitted them to its levels and r²SCAN's", "program": "The DFT code and BoltzTraP2 26.3.1", "known_error": "In our tests on 16 doped crystals with gaps under 1 eV in r²SCAN, it missed 66 measured coefficients by 20 μV/K in the median, and nine in ten by under 70. Our checks add no k-points between the lines that a note describes, so a value can occasionally be off by several times what they show, above all where many bands cross near an edge, as in a supercell."}, "notes": ["Each mass is that of one parabolic band with as many electrons and the same conductivity or Seebeck coefficient. Those are of the electrons alone, and count the undoped crystal's own among them.", "The values without an axis are for grains of all orientations side by side.", "While one sign of carrier conducts, the coefficient depends on how the relaxation time changes with energy, and not on its length. The second set of values has scattering in proportion to the density of states, which in doped crystals missed measurements by more, nearly always falling short, and sometimes had the wrong sign.", "The highest power factor is sought among the dopings of 10¹⁷ to 10²¹ per cm³ that give the coefficient the carriers' own sign, and leave the Fermi level within 0.5 eV of the gap.", "Doping only moves the Fermi level in the static crystal's bands, which is crude at 10²¹ per cm³. Phonon drag and polarons are left out, and whether the crystal can be so doped or so heated isn't calculated."], "caution": "Some of these results are doubtful; see the notes after them.", "structure": {"cell": {"a": 3.719, "c": 29.768}, "sites": [["Hf", "6c", 0, 0, 0.1245], ["Zn", "6c", 0, 0, 0.3048], ["P", "6c", 0, 0, 0.3911], ["N", "6c", 0, 0, 0.1953]], "relaxed_in": "r²SCAN", "starting_structure": "a calculated one from the Alexandria database"}, "values": {"net_doping_per_cm3": [1e+18, 1e+19, 1e+20, 1e+21], "seebeck_coefficient_microvolt_per_K": {"300 K": [-569, -372, -182, -38], "600 K": [-639, -446, -250, -73], "900 K": [-153, -466, -288, -102]}, "seebeck_coefficient_with_scattering_by_density_of_states_microvolt_per_K": {"300 K": [-530, -334, -156, -36], "600 K": [-603, -426, -234, -68], "900 K": [193, -410, -274, -90]}, "seebeck_coefficient_by_axis_microvolt_per_K": {"a": {"300 K": [-576, -379, -188, -41], "600 K": [-645, -452, -256, -77], "900 K": [-118, -469, -294, -105]}, "c": {"300 K": [-548, -351, -161, -24], "600 K": [-616, -420, -224, -51], "900 K": [-362, -450, -261, -78]}}, "conductivity_over_relaxation_time_1e18_per_ohm_m_s": {"300 K": [0.044, 0.44, 4.2, 35], "600 K": [0.04, 0.39, 3.9, 35], "900 K": [0.095, 0.38, 3.7, 34]}, "conductivity_over_relaxation_time_by_axis_1e18_per_ohm_m_s": {"a": {"300 K": [0.049, 0.49, 4.8, 44], "600 K": [0.047, 0.47, 4.6, 44], "900 K": [0.12, 0.47, 4.5, 44]}, "c": {"300 K": [0.033, 0.33, 2.9, 16], "600 K": [0.025, 0.24, 2.3, 15], "900 K": [0.041, 0.21, 2.0, 14]}}, "undoped_seebeck_coefficient_microvolt_per_K": {"600 K": 166, "900 K": 122}, "undoped_seebeck_coefficient_with_scattering_by_density_of_states_microvolt_per_K": {"600 K": 548, "900 K": 354}, "undoped_seebeck_coefficient_by_axis_microvolt_per_K": {"a": {"600 K": 221, "900 K": 158}, "c": {"600 K": -187, "900 K": -148}}, "undoped_conductivity_over_relaxation_time_1e18_per_ohm_m_s": {"600 K": 0.0042, "900 K": 0.095}, "undoped_conductivity_over_relaxation_time_by_axis_1e18_per_ohm_m_s": {"a": {"600 K": 0.0054, "900 K": 0.13}, "c": {"600 K": 0.0017, "900 K": 0.033}}, "undoped_carriers_of_each_sign_per_cm3": {"600 K": 4e+16, "900 K": 9.5e+17}, "fermi_level_above_the_conduction_band_bottom_eV": {"300 K": [-0.11, -0.05, 0.02, 0.2], "600 K": [-0.27, -0.15, -0.02, 0.2], "900 K": [-0.41, -0.27, -0.08, 0.19]}, "conductivity_mass_in_electron_masses": {"300 K": [0.64, 0.65, 0.67, 0.81], "600 K": [0.72, 0.72, 0.73, 0.82], "900 K": [0.76, 0.76, 0.77, 0.83]}, "seebeck_mass_in_electron_masses": {"300 K": [1.8, 1.8, 1.8, 1.3], "600 K": [1.6, 1.6, 1.6, 1.3], "900 K": [1.5, 1.5, 1.4, 1.2]}, "highest_power_factor_over_relaxation_time_1e10_W_per_m_K2_s": {"300 K": 14, "600 K": 29, "900 K": 42}, "doping_at_that_power_factor_per_cm3": {"300 K": 1e+20, "600 K": 3e+20, "900 K": 4e+20}, "seebeck_coefficient_at_that_power_factor_microvolt_per_K": {"300 K": -159, "600 K": -168, "900 K": -170}, "gap_of_these_bands_eV": 0.78}, "ground_state": {"method": "r²SCAN", "program": "dft", "energy_above_hull_meV_per_atom": 40, "magnetic_order": "none"}, "notes_on_the_results": {"notes": ["The bands are r²SCAN's, corrected by a fit to HSE06's own levels at 38 k-points. Near the edges the fit misses a point that is left out of it by about 2 meV, on average.", "The bands have a gap of 0.78 eV, against a gap of 0.35 eV in r²SCAN with spin–orbit coupling.", "Within 0.3 eV of their bottom, the conduction bands have minima at a point near k = (0.31, 0.31, 0) (6 valleys). Here k is in the reciprocal axes of the conventional cell. Valleys with a barrier of under 15 meV between them count as one. Where two bands cross, the interpolation can make the crossing look like a valley.", "The sums count the calculated bands' states within 1.2 eV of the band edges, with BoltzTraP2's limit on the Fermi function's argument (fd._FD_XMAX) set to 60. For the second set, our script finds the mean squared velocity at each energy in bins of 0.005 meV, on up to eight randomly shifted k-meshes.", "BoltzTraP2 interpolated the bands from 532 k-points that symmetry leaves distinct, and misses further points near the edges by about 1 meV. The crystal's lattice planes lie up to 9.9 Å apart, so each k-point near a band edge was put on a line of 12 across the zone, at right angles to those planes. As a check, the sums were repeated with lines of half as many, and with a Fourier series that is smoother from one line to the next, each time with other random shifts. That changes the given tables of Seebeck coefficients and conductivities by 1% or less, with a coefficient's size taken as at least 86 μV/K and at most 500.", "The undoped crystal's own electrons and holes change the coefficient by 10 μV/K or more up to 10¹⁹ per cm³ at 900 K, and the second set's often at heavier doping and lower temperature too. Those values hang on the gap, and on giving electrons and holes the same relaxation time.", "The undoped values hang on the gap, and the coefficient above all on the assumption that electrons and holes have the same relaxation time. At 600 K they hold only for a perfect crystal, since a real one's defects can outnumber so few carriers. At 300 K so few carriers cross the gap that they aren't given.", "The remaining notes are on the crystal's structure and ground state.", "In r²SCAN, a gap as narrow as this crystal's is often half the real one, or less."]}, "run_times": {"this_property": ["r²SCAN+SOC single point with band energies, 3 runs (8 atoms, 169 k-points): from 10 s (bands at 49 k-points) to 25 s (bands at 126 k-points) on 16 vCPUs (Intel Xeon), summing to 51 s.", "r²SCAN+SOC single point with band energies, 2 runs (8 atoms, 169 k-points): 18 s (bands at 8 k-points) and 22 s (bands at 9 k-points) on 4 vCPUs (Intel Xeon).", "Gaussian-process model of a hybrid's correction to the bands, 3 runs: 1 s each on 4 vCPUs (AMD EPYC), summing to 3 s.", "HSE06+SOC single point with band energies, 2 runs (8 atoms, 49 k-points, light settings): 84 s (bands at 12 k-points) and 91 s (bands at 18 k-points) on 16 vCPUs (Intel Xeon).", "r²SCAN+SOC single point with band energies, 2 runs (8 atoms, 169 k-points): 28 s (bands at 139 k-points) and 29 s (bands at 138 k-points) on 16 vCPUs (Intel Xeon).", "BoltzTraP2, band interpolation and Boltzmann transport, 3 runs (8 atoms, 7 bands): from 11 s to 13 s (both of those: 532 irreducible k-points) on 4 vCPUs (AMD EPYC), summing to 36 s.", "BoltzTraP2, band interpolation and search for valleys (8 atoms, 7 bands, 261 irreducible k-points): 6 s on 4 vCPUs (AMD EPYC).", "Together these used 81 vCPU-minutes."]}}